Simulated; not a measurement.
{"formula": "Zn2TaN3", "space_group": "Cmc2_1", "property": "dielectric response", "method": {"name": "r²SCAN perturbation theory, at 0 K", "program": "dft", "known_error": "In our tests against measurements, in r²SCAN, electronic permittivities over 5, in transition metals' compounds, were typically 16% too high (12 crystals), and static ones under 20 in those compounds were 13% off (10, mostly measured at room temperature)."}, "notes": ["The indices and the reflectance, at normal incidence, hold well below the gap and above the vibrations, and the polarisability is by Clausius and Mossotti's relation. A single permittivity is a mean over directions, and the single index and the reflectance follow from the mean electronic permittivity. The principal indices are listed lowest first, and the birefringence is their spread.", "Tensors have x along a and y in the plane of a and b, and a Born tensor is that of the atom at its site's listed position, with a row for each direction of the field. An element's sites are numbered in the structure's order.", "The listed frequencies are harmonic, at Γ and transverse, with each degenerate set given once. Stability away from Γ wasn't calculated.", "The static permittivity is for a cell that keeps its shape, so it leaves out any part from a piezoelectric strain.", "The values leave out spin–orbit coupling.", "The remaining notes are on the crystal's structure and ground state.", "The gap in r²SCAN is typically 20 to 30% too narrow, by our tests."], "structure": {"cell": {"a": 9.797, "b": 5.733, "c": 5.377}, "sites": [["Zn", "8b", 0.172, 0.1617, 0], ["Ta", "4a", 0, 0.3299, 0.4903], ["N", "4a", 0, 0.3462, 0.8588], ["N", "8b", 0.1596, 0.1699, 0.3776]], "relaxed_in": "r²SCAN", "starting_structure": "a calculated one from the Materials Project"}, "values": {"static_permittivity": 12.1, "electronic_permittivity": 6.36, "ionic_permittivity": 5.78, "refractive_index": 2.52, "principal_refractive_indices": [2.494, 2.519, 2.555], "birefringence": 0.062, "reflectance_below_the_gap": 0.187, "electronic_polarisability_Å3_per_formula_unit": 11.6, "static_permittivity_tensor": [[12.5, 0, 0], [0, 11.4, 0], [0, 0, 12.6]], "electronic_permittivity_tensor": [[6.53, 0, 0], [0, 6.22, 0], [0, 0, 6.34]], "born_charges_e": [{"site": "Zn", "mean": 2.13, "tensor": [[2.14, 0.34, -0.19], [-0.1, 2.09, 0.15], [0.07, -0.04, 2.15]]}, {"site": "Ta", "mean": 4.07, "tensor": [[4.23, 0, 0], [0, 3.83, 0.57], [0, -0.1, 4.14]]}, {"site": "N1", "mean": -2.94, "tensor": [[-1.46, 0, 0], [0, -3.25, -0.8], [0, -0.76, -4.12]]}, {"site": "N2", "mean": -2.69, "tensor": [[-3.52, 0.81, 0.54], [0.95, -2.39, -0.27], [0.44, -0.17, -2.16]]}], "infrared_active_frequencies_cm-1": [108, 147, 149, 155, 159, 172, 174, 193, 201, 215, 238, 404, 420, 456, 465, 497, 501, 524, 551, 591, 647, 669, 699, 819, 845], "permittivity_that_each_adds": [0.02, 0.38, 0.08, 0.0, 0.13, 0.21, 0.04, 0.29, 0.03, 0.29, 0.01, 0.31, 0.78, 0.58, 0.22, 0.18, 0.14, 0.0, 0.09, 0.2, 0.57, 0.49, 0.68, 0.03, 0.0], "other_optical_frequencies_cm-1": [97, 146, 150, 214, 386, 474, 498, 694], "highest_polar_longitudinal_frequency_cm-1": 847}, "ground_state": {"method": "r²SCAN", "program": "dft", "energy_above_hull_meV_per_atom": 0, "magnetic_order": "none"}, "notes_on_the_results": {"notes": ["Of the 5.78 that the ions add to the mean permittivity, 0.78 comes from the vibration at 420 cm⁻¹ (kinetic energy 89% N), 0.68 from that at 699 cm⁻¹ (93% N) and 0.58 from that at 456 cm⁻¹ (90% N). The lowest vibration that adds 0.1 or more is at 147 cm⁻¹ (54% Zn and 41% Ta), and adds 0.38. The polar vibrations' mean frequency, weighted by what each adds and taken over inverse squares, is 295 cm⁻¹.", "The lowest optical vibration's kinetic energy is 46% Ta and 46% Zn, and the highest one's 100% N."]}, "run_times": {"this_property": ["r²SCAN DFPT Γ-point phonons, permittivity and Born charges with their ground state (12 atoms, 90 k-points, 6×6×6 k-mesh for the field's response in a reduced basis): 7.2 min on 16 vCPUs (AMD EPYC)."]}}